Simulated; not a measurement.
{"formula": "C4H6N2O7SSr", "space_group": "P-1", "property": "electric field gradients and quadrupole couplings", "method": {"name": "r²SCAN+rVV10", "program": "dft", "known_error": "In our tests on 74 crystals, 83 quadrupole couplings of various elements lay typically 10% from the measured ones, and within 25% four times in five, though small ones can be far off."}, "notes": ["The gradients are for atoms at rest. Vzz is the tensor's principal value of largest size. A coupling is the size of eQVzz/h, for the isotope's tabulated quadrupole moment Q (Stone, IAEA, INDC(NDS)-0833, 2021). A site's number counts its element's sites in the structure's order.", "Our tests had no ²H, and no ¹⁴N in a molecule. Where water or a CH₃, NH₃ or NH₄ group turns, a measured coupling is an average, and can be far smaller.", "The remaining notes are on the crystal's structure and ground state.", "The gap in r²SCAN+rVV10 is typically 20 to 30% too narrow, by our tests."], "caution": "Some of these results are doubtful; see the notes after them.", "values": {"sites": {"Sr": {"Vzz_1e21_V_per_m2": 1.35, "asymmetry": 0.87, "isotope": "87Sr", "quadrupole_coupling_size_MHz": 9.93, "highest_NQR_line_MHz": 1.55}, "C1": {"Vzz_1e21_V_per_m2": 3.34, "asymmetry": 0.08}, "C2": {"Vzz_1e21_V_per_m2": -1.83, "asymmetry": 0.76}, "C3": {"Vzz_1e21_V_per_m2": 3.47, "asymmetry": 0.08}, "C4": {"Vzz_1e21_V_per_m2": 2.28, "asymmetry": 0.88}, "O1": {"Vzz_1e21_V_per_m2": -12.1, "asymmetry": 0.65, "isotope": "17O", "quadrupole_coupling_size_MHz": 7.5, "highest_NQR_line_MHz": 2.1}, "O2": {"Vzz_1e21_V_per_m2": -12.7, "asymmetry": 0.8, "isotope": "17O", "quadrupole_coupling_size_MHz": 7.87, "highest_NQR_line_MHz": 2.15}, "O3": {"Vzz_1e21_V_per_m2": -12.7, "asymmetry": 0.54, "isotope": "17O", "quadrupole_coupling_size_MHz": 7.87, "highest_NQR_line_MHz": 2.25}, "O4": {"Vzz_1e21_V_per_m2": -12.3, "asymmetry": 0.56, "isotope": "17O", "quadrupole_coupling_size_MHz": 7.64, "highest_NQR_line_MHz": 2.17}, "O5": {"Vzz_1e21_V_per_m2": -13.0, "asymmetry": 0.84, "isotope": "17O", "quadrupole_coupling_size_MHz": 8.03, "highest_NQR_line_MHz": 2.18}, "O6": {"Vzz_1e21_V_per_m2": -13.6, "asymmetry": 0.83, "isotope": "17O", "quadrupole_coupling_size_MHz": 8.45, "highest_NQR_line_MHz": 2.3}, "O7": {"Vzz_1e21_V_per_m2": -12.5, "asymmetry": 0.52, "isotope": "17O", "quadrupole_coupling_size_MHz": 7.72, "highest_NQR_line_MHz": 2.21}, "N1": {"Vzz_1e21_V_per_m2": -8.22, "asymmetry": 0.01, "Vzz_axis": "at 46° to its shortest bond (to C)", "isotope": "14N", "quadrupole_coupling_size_MHz": 4.06, "highest_NQR_line_MHz": 3.06}, "N2": {"Vzz_1e21_V_per_m2": -7.63, "asymmetry": 0.19, "Vzz_axis": "at 45° to its shortest bond (to C)", "isotope": "14N", "quadrupole_coupling_size_MHz": 3.77, "highest_NQR_line_MHz": 3.01}, "H1": {"Vzz_1e21_V_per_m2": 3.61, "asymmetry": 0.11, "isotope": "2H", "quadrupole_coupling_size_MHz": 0.25, "highest_NQR_line_MHz": 0.194}, "H2": {"Vzz_1e21_V_per_m2": 3.17, "asymmetry": 0.14, "isotope": "2H", "quadrupole_coupling_size_MHz": 0.219, "highest_NQR_line_MHz": 0.172}, "H3": {"Vzz_1e21_V_per_m2": 3.01, "asymmetry": 0.14, "isotope": "2H", "quadrupole_coupling_size_MHz": 0.208, "highest_NQR_line_MHz": 0.164}, "H4": {"Vzz_1e21_V_per_m2": 3.65, "asymmetry": 0.12, "isotope": "2H", "quadrupole_coupling_size_MHz": 0.252, "highest_NQR_line_MHz": 0.197}, "H5": {"Vzz_1e21_V_per_m2": 3.76, "asymmetry": 0.12, "isotope": "2H", "quadrupole_coupling_size_MHz": 0.26, "highest_NQR_line_MHz": 0.203}, "H6": {"Vzz_1e21_V_per_m2": 3.51, "asymmetry": 0.12, "isotope": "2H", "quadrupole_coupling_size_MHz": 0.243, "highest_NQR_line_MHz": 0.189}, "S": {"Vzz_1e21_V_per_m2": 21.9, "asymmetry": 0.34, "isotope": "33S", "quadrupole_coupling_size_MHz": 36.7, "highest_NQR_line_MHz": 18.7}}}, "structure": {"cell": {"a": 7.001, "b": 8.927, "c": 9.056, "alpha": 118.28, "beta": 109.64, "gamma": 93.28}, "sites": [["Sr", "2i", 0.1969, 0.3385, 0.4006], ["C", "2i", 0.0839, 0.8989, 0.2877], ["C", "2i", 0.2287, 0.9931, 0.488], ["C", "2i", 0.2806, 0.7271, 0.5289], ["C", "2i", 0.3258, 0.9194, 0.5929], ["O", "2i", 0.0214, 0.9947, 0.2243], ["O", "2i", 0.0328, 0.605, 0.8583], ["O", "2i", 0.0418, 0.7339, 0.1978], ["O", "2i", 0.1107, 0.66, 0.518], ["O", "2i", 0.2963, 0.1719, 0.1151], ["O", "2i", 0.3777, 0.5443, 0.7644], ["O", "2i", 0.4133, 0.6455, 0.4909], ["N", "2i", 0.2912, 0.1676, 0.5837], ["N", "2i", 0.4609, 0.0392, 0.7632], ["H", "2i", -0.0017, 0.4795, 0.8142], ["H", "2i", 0.0307, 0.6606, 0.9812], ["H", "2i", 0.1805, 0.1144, 0.9906], ["H", "2i", 0.275, 0.5871, 0.8141], ["H", "2i", 0.3574, 0.0786, 0.1213], ["H", "2i", 0.4929, 0.647, 0.8182], ["S", "2i", 0.4596, 0.234, 0.789]], "relaxed_in": "r²SCAN+rVV10", "starting_structure": "a calculated one from the Materials Cloud three-dimensional crystals database, as copied in the data set Massive Atomic Diversity"}, "ground_state": {"method": "r²SCAN+rVV10", "program": "dft", "energy_above_hull_meV_per_atom": 139, "magnetic_order": "none"}, "notes_on_the_results": {"notes": ["By Löwdin's projections, N1's p orbital along the axis of Vzz holds 1.54 electrons, and the two across it 1.18 each on average; N2's p orbital along the axis of Vzz holds 1.56 electrons, and the two across it 1.19 each on average. These counts move charge from anions to cations, so they compare only between sites with like neighbours, and to about 0.03 electron. In our tests such counts followed large changes of a gradient, but not always those of about 10%.", "Where the asymmetry is near 1, Vzz's sign and axis say little."]}, "run_times": {"this_property": ["r²SCAN+rVV10 single point with electric field gradients (42 atoms, 96 k-points): 21 s on 16 vCPUs (AMD EPYC).", "r²SCAN+rVV10 single point (42 atoms, 96 k-points): 33 s on 16 vCPUs (AMD EPYC).", "Together these used 14 vCPU-minutes."]}}